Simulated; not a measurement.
{"step": "AlH3(N(CH3)3)* → AlH2(N(CH3)3)* + H*", "face": "CoAl(110)", "about": "Part of a network of reactions for the thermal atomic layer deposition of CoAl on itself. The slab was cut from the crystal at rev-vdW-DF2's lattice (a = 2.839 Å), and is 6.2 Å thick, with its lowest 50% of atoms held and Al and Co outermost. It's the face that NiAl and RhAl have lowest in rev-vdW-DF2, and its surface energy is 5% above that of CoAl's own lowest, (210), at the middle of the film's range of chemical potentials. In rev-vdW-DF2's tests of this slab with Cl, CO and an adatom, a finer k-mesh than the energies' moved an energy of adsorption by up to 0.02 eV (0.8%), a wider cell (where the site was the same) by 0.006 eV (0.3%), and more held layers by 0.04 eV (1.9%), where the percentages are of those energies' mean size. The clean slab has no moment in rev-vdW-DF2, but r²SCAN+rVV10 has a magnetic state that is 41 meV an atom lower, which isn't used.", "method": "Plane-wave PAW DFT in our DFT code. rev-vdW-DF2 made the structures and vibrations, from starts that learned potentials proposed, and r²SCAN+rVV10, optB88-vdW and RPBE are single points on those structures. optB88-vdW is close kin to rev-vdW-DF2, so their agreement shows little, and RPBE has no dispersion, so it binds large fragments too weakly. A star marks what is adsorbed. Each fragment is alone in its cell on a clean face, where a film that grows is crowded and rough. Energies are electronic, with no zero-point energy unless they say so. The slab is Al32Co32, with its lowest 32 atoms held, in a cell of 0.91 nm² by 25 Å, with a dipole correction. Its k-mesh is 2×2 shifted for structures and 3×3 shifted for energies, which are extrapolated from a Gaussian smearing of 0.2 eV. Each energy had a search for lower electronic states. rev-vdW-DF2's also tested for a magnet, and the other methods have spin only where it found one. Wavenumbers are with the slab held still, so by the reduced mass the stretch of a bond to one of its atoms is too low, by up to about half where that atom is much the lighter. Reactants and products are each at their lowest found, and apart, from runs that aren't among those timed here. For a metal complex that any cycle doses, a whole silane, H2, O2, O3 and N2O, that is only among the forms in which it lands from the gas. Free molecules and solids were relaxed in rev-vdW-DF2 too, in cells and meshes of their own, and each method has one cutoff for them and the slab. Atoms count as bonded within 1.22 times the sum of their covalent radii plus 0.1 Å, and hollows of different stacking aren't told apart.", "search": "The learned potential PET-MAD began 18 scans and 40 guesses with the bonds half made, and refined the lowest, which it also tried at 24 other places. Another learned potential climbed from 32 copies of the lowest tops. DFT tried 3 of the lowest paths, and a lower one may exist. Moves between sites and conformers are taken to be faster than the step. One calculator jumped between all these structures, which is the likely cause of any warning on its trajectory's energy.", "known_errors": ["Against 15 barriers of small molecules on Ru, Rh, Ir and NiAl, derived from measurements (three are those of functionals that match molecular beams, one of them RPBE), the mean absolute error was 0.41 eV (46% of the mean size) in rev-vdW-DF2, 0.50 (55%) in r²SCAN+rVV10, 0.35 (39%) in optB88-vdW and 0.16 (18%) in RPBE. On average rev-vdW-DF2 put the 7 from the gas 0.56 eV (77%) too low, the 5 splittings on the surface 0.29 eV (31%) too low and the 3 recombinations 0.28 eV (22%) too high. In rev-vdW-DF2, 29 differences between them of over 0.2 eV (0.87 on average) were 58% off, and 86% had the right sign. So rev-vdW-DF2 missed our pass mark (0.2 eV and 25%, with differences under 50% off and 85% right in sign). RPBE met it. Trends between faces are barely tested. No measured case had a halogen, a precursor or a large ligand, or was on Mo or a silicide.", "In all 26 whole reactions that were checked against tabulated enthalpies (of metal halides, carbonyls and RuO₄), all four methods put the way from the gaseous precursor to the film too far uphill, by a mean 1.6 to 1.9 eV a molecule (47% to 57% of the mean size). Their spread doesn't show this error, and how it's shared among the steps is unknown.", "A random 162 steps were searched again on PET-MAD alone, about three times as hard and from another seed. In rev-vdW-DF2 its top was over 0.1 eV lower (about 14% of a typical barrier) in 24, and that much higher in 11. Only 10 of the lower ones were converged saddles that lead to the products, and those were at most 0.5 eV lower.", "As a test of the program alone, VASP made r²SCAN+rVV10 single points on the same structures for 1099 steps of smaller fragments without spin. Its barriers differed from our DFT code's by a mean 0.004 eV (0.6% of their mean size), and by at most 0.03."], "outcome": "The top is a saddle that was converged on DFT's forces, with a negative curvature along its mode. DFT relaxations from its two sides gave the structures before and after it. Those could stop at 0.05 eV/Å, so either may be a shelf and no true minimum.", "top_above_the_reactants_eV": {"rev-vdW-DF2": 0.04, "r²SCAN+rVV10": 0.05, "optB88-vdW": 0.05, "RPBE": 0.04, "range": "0.01 eV, of values near zero (0.01 eV without RPBE)"}, "top_above_the_free_molecule_eV": {"rev-vdW-DF2": -3.4, "r²SCAN+rVV10": -3.87, "optB88-vdW": -3.24, "RPBE": -2.44, "range": "1.43 eV, 44% of their mean size (0.63 eV without RPBE)", "signs": "agree"}, "reaction_energy_eV": {"rev-vdW-DF2": -0.15, "r²SCAN+rVV10": -0.28, "optB88-vdW": -0.03, "RPBE": -0.1, "range": "0.25 eV, 179% of their mean size (0.25 eV without RPBE)", "signs": "too near zero to tell"}, "rates": {"about": "By transition-state theory, at kT/h over the highest in free energy of the top and the two sides, with no tunnelling, diffusion or count of equivalent paths. Where two fragments meet, a constant is per site, and is to be multiplied by both coverages. The adsorbate's atoms vibrate harmonically on a rigid slab, with imaginary modes and those under 50 cm⁻¹ raised to that, which understates the entropy of what is loosely bound.", "°C": [200, 300, 400], "forward": {"rev-vdW-DF2_zero_point_change_to_the_top_eV": -0.05, "rev-vdW-DF2_prefactor_over_the_top_at_300_°C_per_s": "9.8e+12", "log10_rate_constant_per_s": {"rev-vdW-DF2": [13.0, 13.1, 13.1], "r²SCAN+rVV10": [12.9, 13.0, 13.0], "optB88-vdW": [12.9, 12.9, 13.0], "RPBE": [13.0, 13.1, 13.1], "range": [0.1, 0.2, 0.1], "range_without_RPBE": [0.1, 0.2, 0.1]}}, "backward": {"rev-vdW-DF2_zero_point_change_to_the_top_eV": 0.0, "rev-vdW-DF2_prefactor_over_the_top_at_300_°C_per_s": "5.1e+12", "log10_rate_constant_per_s": {"rev-vdW-DF2": [10.6, 11.0, 11.3], "r²SCAN+rVV10": [9.2, 9.8, 10.2], "optB88-vdW": [11.8, 12.0, 12.1], "RPBE": [11.1, 11.5, 11.7], "range": [2.6, 2.2, 1.9], "range_without_RPBE": [2.6, 2.2, 1.9]}}, "from_the_gas": {"about": "Of an ideal gas that is trapped at every collision, and then either leaves or takes this step, on 15 sites a nm².", "collisions_per_site_and_s_at_10_Pa": [8600.0, 7800.0, 7200.0], "log10_chance_per_collision": {"rev-vdW-DF2": [0.0, 0.0, 0.0], "r²SCAN+rVV10": [0.0, 0.0, 0.0], "optB88-vdW": [0.0, 0.0, 0.0], "RPBE": [0.0, 0.0, 0.0], "range": [0.0, 0.0, 0.0], "range_without_RPBE": [0.0, 0.0, 0.0]}}}, "in_rev-vdW-DF2": {"apart": {"AlH3(N(CH3)3)*": "Al to 2 Al and 2 Co; H to 1 Co (×2)", "AlH2(N(CH3)3)*": "Al to 2 Al and 2 Co; H to 1 Co (×2)", "H*": "H to 2 Co"}, "along_the_path": {"before": {"eV_against_the_top_on_the_structures_mesh": -0.04, "parting_Al1–H16_Å": 1.91, "bonded": "Al to 2 Al and 2 Co; H to 1 Co (×2)"}, "top": {"eV_against_the_top_on_the_structures_mesh": 0.0, "parting_Al1–H16_Å": 2.31, "bonded": "Al to 2 Al and 2 Co; H to 1 Co (×2)"}, "after": {"eV_against_the_top_on_the_structures_mesh": -0.11, "parting_Al1–H16_Å": 2.93, "bonded": "Al to 2 Al and 2 Co; H to 2 Co; H to 1 Co"}}, "at_the_top": {"bonds_to_the_slab_Å": {"Al1–Co(s)": [2.38, 2.42], "Al1–Al(s)": [2.8, 2.93], "H16–Co(s)": [1.54], "H17–Co(s)": [1.55]}, "own_bonds_Å": {"Al1–N6": 2.1, "C2–N6": 1.49, "N6–C7": 1.49, "N6–C11": 1.48, "Al1–H15": 1.61, "Al1–H17": 1.91}, "bader_charge_e": 0.44, "bader_charges_e": {"Al1": 2.0, "C2": 0.28, "N6": -1.12, "C7": 0.28, "C11": 0.27}, "work_function_eV": {"clean": 5.0, "with_it": 3.31}, "d_band_centre_of_the_bonded_atoms_when_clean_eV": -0.72, "largest_move_of_a_slab_atom_Å": 0.17, "wavenumbers_cm-1": "397i 42 54 55 128 145 174 239 258 268 291 303 317 321 355 415 417 493 555 703 790 804 977 979 1031 1080 1084 1212 1217 1228 1384 1388 1420 1423 1428 1439 1451 1452 1463 1691 1711 1761 2903 2926 2929 2985 3007 3012 3015 3039 3048", "structure_Å": "Al1 0.00 0.00 1.87; C2 0.16 -1.36 4.41; H3 -0.63 -0.64 4.64; H4 0.67 -1.66 5.34; H5 -0.29 -2.25 3.94; N6 1.13 -0.75 3.48; C7 1.75 0.45 4.11; H8 2.49 0.88 3.42; H9 0.96 1.19 4.31; H10 2.24 0.16 5.05; C11 2.20 -1.74 3.20; H12 2.96 -1.30 2.53; H13 1.78 -2.62 2.70; H14 2.68 -2.05 4.15; H15 -0.96 0.80 2.89; H16 1.13 1.89 1.19; H17 -1.00 -1.58 1.48; Al(s) -1.67 1.08 -0.10; Al(s) 1.71 -1.31 -0.11; Co(s) 0.88 1.04 -0.08; Co(s) -0.78 -1.28 -0.03"}}, "doubts": ["Some of these results are doubtful; see the notes after them."], "notes_on_the_results": {"doubts": ["On PET-MAD the molecule broke as it landed in 21 of 112 tries, so it probably also has a faster way to split than this one."]}, "run_times": ["a search for a fragment's poses with the learned potential PET-MAD (81 atoms): 1,030 s on 16 vCPUs (AMD EPYC).", "a search for a step's saddles with the learned potential PET-MAD (81 atoms): 475 s on 16 vCPUs (AMD EPYC).", "rev-vdW-DF2 search for a saddle and its ends in our DFT code, with the learned potential PET-MAD choosing the steps, 2 runs (81 atoms): 287 to 472 s each on 16 vCPUs (AMD EPYC).", "rev-vdW-DF2 relaxation of a slab in our DFT code (64 atoms): 17 s on 16 vCPUs (AMD EPYC).", "rev-vdW-DF2 single point on a slab in our DFT code, with a search for lower electronic states, 3 runs (64 to 81 atoms): 11 to 567 s each on 16 vCPUs (AMD EPYC).", "r²SCAN+rVV10 single point on a slab in our DFT code, with a search for lower electronic states, 2 runs (64 to 81 atoms): 66 to 135 s each on 16 vCPUs (AMD EPYC).", "optB88-vdW single point on a slab in our DFT code, with a search for lower electronic states, 2 runs (64 to 81 atoms): 23 to 56 s each on 16 vCPUs (AMD EPYC).", "RPBE single point on a slab in our DFT code, with a search for lower electronic states, 2 runs (64 to 81 atoms): 18 to 35 s each on 16 vCPUs (AMD EPYC).", "searches for saddles and their ends with a learned potential, and not DFT (81 atoms): 25 s on one shared H100.", "rev-vdW-DF2 force constants of an adsorbate by finite differences in our DFT code, 3 runs (81 atoms): 441 to 564 s each on 16 vCPUs (AMD EPYC)."]}